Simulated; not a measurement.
{"formula": "Sc4Ir3Pd", "space_group": "P4/mmm", "property": "relaxed structure and formation energy", "method": {"name": "r²SCAN", "program": "our DFT code", "known_error": "On alloys and other crystals with few anions or none in our tests, it missed measured formation enthalpies by 0.05 eV per atom and volumes by 1.5% on average. Its competing phases and elements may have used any of our builds. Put on one zero, their energies agreed within 0.13 meV per atom in nine of ten, but about one magnetic run in fifty ended in another state."}, "notes": ["A learned potential took the relaxation's first steps, and DFT finished it. No distortion of lower symmetry was looked for, except any that an order of spins or orbitals brings, so the crystal may be unstable against one.", "The values with spin–orbit coupling rest on a further run, with no atom moved. All the others leave it out. In our tests on six compounds, our DFT code and VASP differed by 0.01 eV per atom on average in the coupling's effect on the formation energy.", "The hull is built from a list of measured and predicted phases of these elements, in the same method. Most of those were relaxed by a learned potential and then loosely by DFT, which in a few left the potential's cell as it was.", "In our tests the cohesive energies of 22 transition metals missed by 0.4 eV per atom on average, and a compound carries its elements' errors in proportion.", "The states at the Fermi level are averaged over about 0.1 eV.", "A label such as Ir1 counts that element's sites, in the structure's order.", "The formation energy is relative to hcp Sc (ferromagnetic in r²SCAN, unlike the real metal; the moments lower that metal by about 40 meV per Sc atom), fcc Ir and fcc Pd (ferromagnetic in r²SCAN, unlike the real metal; the moments lower that metal by about 10 meV per Pd atom)."], "values": {"formation_energy_eV_per_atom": -1.075, "energy_above_hull_meV_per_atom": 6, "cohesive_energy_eV_per_atom": 6.27, "band_gap_eV": 0.0, "states_at_fermi_level_per_eV_per_atom": 0.42, "unenhanced_sommerfeld_coefficient_mJ_per_K2_per_mol_of_atoms": 0.98, "density_g_per_cm3": 10.63, "volume_Å3_per_atom": 16.85, "magnetic_order": "none", "formation_energy_with_spin_orbit_eV_per_atom": -1.059, "band_gap_with_spin_orbit_eV": 0.0, "states_at_fermi_level_with_spin_orbit_per_eV_per_atom": 0.41, "dimensions_of_bonding": 3, "is_polar": false, "nearest_neighbours_Å": {"Sc–Ir": 2.79, "Sc–Pd": 2.81}, "neighbours": {"Sc": "6 Ir (4 at 2.79 and 2 at 2.81 Å), 2 Pd at 2.81 Å and 6 Sc (4 at 3.20, 1 at 3.27 and 1 at 3.33 Å)", "Ir1": "8 Sc at 2.79 Å and 4 Ir at 3.20 Å", "Ir2": "8 Sc at 2.81 Å and 4 Pd at 3.20 Å", "Ir3": "8 Sc at 2.79 Å and 4 Ir at 3.20 Å", "Pd": "8 Sc at 2.81 Å and 4 Ir at 3.20 Å"}, "lowest_mixture_of_other_formulas": [{"formula": "Sc2IrPd", "space_group": "Fm-3m", "share_of_atoms": 0.5, "formation_energy_eV_per_atom": -1.041, "structure_is_from": "the Materials Project"}, {"formula": "ScIr", "space_group": "Pm-3m", "share_of_atoms": 0.5, "formation_energy_eV_per_atom": -1.122, "structure_is_from": "the Materials Project"}], "energy_above_that_mixture_meV_per_atom": 6}, "structure": {"cell": {"a": 4.52, "c": 6.601}, "sites": [["Sc", "4i", 0, 0.5, 0.2479], ["Ir", "1a", 0, 0, 0], ["Ir", "1b", 0, 0, 0.5], ["Ir", "1c", 0.5, 0.5, 0], ["Pd", "1d", 0.5, 0.5, 0.5]], "relaxed_in": "r²SCAN", "before_relaxation": {"source": "a calculated one from the Alexandria database", "space_group": "P4/mmm", "cell": {"a": 4.525, "c": 6.69}, "sites": [["Sc", "4i", 0, 0.5, 0.2476], ["Ir", "1a", 0, 0, 0], ["Ir", "1b", 0, 0, 0.5], ["Ir", "1c", 0.5, 0.5, 0], ["Pd", "1d", 0.5, 0.5, 0.5]]}}, "notes_on_the_results": {"notes": ["No lower state came from starting with parallel or opposed spins."]}, "run_times": {"relaxation_and_ground_state": ["The learned potential PET-MAD, first guess at the structure, which DFT may not use (8 atoms): 10 s on 4 vCPUs (Intel Xeon).", "Our DFT code, r²SCAN single point, 9 runs: from 8 s (8 atoms, 256 k-points, light settings) to 39 s (16 atoms, 128 k-points, spin-polarised, light settings) on 4 vCPUs (AMD EPYC), summing to 2.7 min.", "Our DFT code, r²SCAN single point, 2 runs (16 atoms, 128 k-points, spin-polarised, light settings): 13 to 19 s each on 16 vCPUs (AMD EPYC).", "Our DFT code, r²SCAN relaxation (8 atoms, 256 k-points, 9 steps): 24 s on 4 vCPUs (AMD EPYC).", "Our DFT code, r²SCAN single point with band energies (8 atoms, 360 k-points, bands at 160 k-points): 20 s on 4 vCPUs (AMD EPYC).", "Our DFT code, r²SCAN single point with density of states (8 atoms, 245 k-points, 1,960-point k-mesh for the density of states): 19 s on 4 vCPUs (AMD EPYC).", "Our DFT code, r²SCAN+SOC single point with density of states (8 atoms, 245 k-points, 1,960-point k-mesh for the density of states): 21 s on 16 vCPUs (AMD EPYC).", "Together these used 30 vCPU-minutes."]}}